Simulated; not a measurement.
{"formula": "ScNiRhSi2", "space_group": "I-4m2", "property": "relaxed structure and formation energy", "method": {"name": "r²SCAN", "program": "dft", "known_error": "On alloys and other crystals with few anions or none in our tests, it missed measured formation enthalpies by 0.05 eV per atom and volumes by 1.5% on average. Its competing phases and elements may have used any of our builds. Put on one zero, their energies agreed within 0.13 meV per atom in nine of ten, but about one magnetic run in fifty ended in another state."}, "notes": ["A learned potential took the relaxation's first steps, and DFT finished it. No distortion of lower symmetry was looked for, except any that an order of spins or orbitals brings, so the crystal may be unstable against one.", "The hull is built from a list of measured and predicted phases of these elements, in the same method. Most of those were relaxed by a learned potential and then loosely by DFT, which in a few left the potential's cell as it was.", "In our tests the cohesive energies of 22 transition metals missed by 0.4 eV per atom on average, and a compound carries its elements' errors in proportion.", "The states at the Fermi level are averaged over about 0.1 eV.", "The formation energy is relative to hcp Sc (ferromagnetic in r²SCAN, unlike the real metal; the moments lower that metal by about 40 meV per Sc atom), ferromagnetic fcc Ni, fcc Rh and diamond Si.", "Our list of phases has no other structure of this formula, so none was compared."], "structure": {"cell": {"a": 3.839, "c": 9.861}, "sites": [["Sc", "2a", 0, 0, 0], ["Ni", "2c", 0, 0.5, 0.25], ["Rh", "2d", 0, 0.5, 0.75], ["Si", "4e", 0, 0, 0.3829]], "relaxed_in": "r²SCAN", "before_relaxation": {"source": "a calculated one from the Open Quantum Materials Database", "space_group": "I-4m2", "cell": {"a": 3.865, "c": 9.933}, "sites": [["Sc", "2a", 0, 0, 0], ["Ni", "2c", 0, 0.5, 0.25], ["Rh", "2d", 0, 0.5, 0.75], ["Si", "4e", 0, 0, 0.3838]]}}, "values": {"formation_energy_eV_per_atom": -0.921, "energy_above_hull_meV_per_atom": 29, "cohesive_energy_eV_per_atom": 5.61, "band_gap_eV": 0.0, "states_at_fermi_level_per_eV_per_atom": 0.56, "unenhanced_sommerfeld_coefficient_mJ_per_K2_per_mol_of_atoms": 1.32, "density_g_per_cm3": 6.0, "volume_Å3_per_atom": 14.53, "magnetic_order": "none", "dimensions_of_bonding": 3, "is_polar": false, "nearest_neighbours_Å": {"Si–Si": 2.31, "Ni–Si": 2.32, "Rh–Si": 2.32, "Sc–Si": 2.95}, "neighbours": {"Sc": "8 Si at 2.95 Å, 4 Ni at 3.12 Å and 4 Rh at 3.12 Å", "Ni": "4 Si at 2.32 Å, 4 Rh at 2.71 Å and 4 Sc at 3.12 Å [distorted cuboctahedron]", "Rh": "4 Si at 2.32 Å, 4 Ni at 2.71 Å and 4 Sc at 3.12 Å [distorted cuboctahedron]", "Si": "1 Si at 2.31 Å, 2 Ni at 2.32 Å, 2 Rh at 2.32 Å and 4 Sc at 2.95 Å"}, "shortest_distances_of_other_pairs_Å": {"Sc–Sc": 3.84, "Ni–Ni": 3.84, "Rh–Rh": 3.84}, "lowest_mixture_of_other_formulas": [{"formula": "Sc2Ni3RhSi4", "space_group": "P-4m2", "share_of_atoms": 0.667, "formation_energy_eV_per_atom": -0.88, "structure_is_by_analogy": true}, {"formula": "ScRh2Si2", "space_group": "I4/mmm", "share_of_atoms": 0.333, "formation_energy_eV_per_atom": -1.088, "structure_is_by_analogy": true}], "energy_above_that_mixture_meV_per_atom": 29}, "notes_on_the_results": {"notes": ["No lower state came from starting with parallel or opposed spins."]}, "run_times": {"relaxation_and_ground_state": ["The learned potential PET-OMat, first guess at the structure, which DFT may not use (5 atoms): 13 s on 4 vCPUs (Intel Xeon).", "r²SCAN single point, 9 runs: from 7 s (5 atoms, 512 k-points, light settings) to 30 s (10 atoms, 256 k-points, spin-polarised, light settings) on 4 vCPUs (AMD EPYC), summing to 2.0 min.", "r²SCAN single point (10 atoms, 288 k-points, spin-polarised, light settings): 19 s on 16 vCPUs (AMD EPYC).", "r²SCAN relaxation (5 atoms, 512 k-points, 5 steps): 11 s on 4 vCPUs (AMD EPYC).", "r²SCAN single point with band energies (5 atoms, 576 k-points, bands at 284 k-points): 16 s on 4 vCPUs (AMD EPYC).", "Together these used 16 vCPU-minutes."]}}